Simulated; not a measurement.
{"formula": "TiW3(PO4)6", "space_group": "P1", "property": "altermagnetism and spin splitting", "method": {"name": "r²SCAN+U (U = 1.4 eV on Ti and 3 eV on W)", "program": "dft", "known_error": "Its classing of a given order agreed with a second analysis for all 137 antiferromagnets in our tests, so it is as sure as the calculated order and structure."}, "notes": ["The values leave out spin–orbit coupling.", "The remaining notes are on the crystal's structure and ground state.", "The gap in r²SCAN+U may be too narrow, but a U on Mo or W can also open a gap in a crystal that is really a metal.", "The magnetic orders were compared without spin–orbit coupling, which is strong on W, and can change which is lowest.", "r²SCAN+U can choose the wrong magnetic order, or give one to a crystal that really has none.", "With a U, an order of the d orbitals can distort a crystal far more than it really does."], "caution": "The crystal's structure or ground state is in some doubt; see the notes after the results.", "structure": {"cell": {"a": 8.54, "b": 8.574, "c": 8.857, "alpha": 118.51, "beta": 90.44, "gamma": 119.69}, "sites": [["Ti", "1a", 0, 0, 0], ["W", "1a", 0.2128, 0.4219, 0.6447], ["W", "1a", 0.5074, 0.0092, 0.5087], ["W", "1a", 0.7188, 0.4277, 0.151], ["P", "1a", 0.1104, 0.4896, 0.3178], ["P", "1a", 0.3202, 0.2093, 0.8232], ["P", "1a", 0.3946, 0.2199, 0.3257], ["P", "1a", 0.6117, 0.933, 0.832], ["P", "1a", 0.8344, 0.9327, 0.328], ["P", "1a", 0.89, 0.5033, 0.8224], ["O", "1a", 0.0148, 0.1061, 0.4963], ["O", "1a", 0.0511, 0.4642, 0.7788], ["O", "1a", 0.0571, 0.2874, 0.1406], ["O", "1a", 0.102, 0.4579, 0.4744], ["O", "1a", 0.1364, 0.0815, 0.8496], ["O", "1a", 0.2381, 0.1082, 0.1578], ["O", "1a", 0.2975, 0.6806, 0.3525], ["O", "1a", 0.3309, 0.3863, 0.8093], ["O", "1a", 0.3398, 0.0552, 0.6567], ["O", "1a", 0.3646, 0.3676, 0.4957], ["O", "1a", 0.3937, 0.054, 0.3478], ["O", "1a", 0.417, 0.7343, 0.7857], ["O", "1a", 0.4916, 0.3317, 0.9926], ["O", "1a", 0.5854, 0.3718, 0.3185], ["O", "1a", 0.6169, 0.9782, 0.6843], ["O", "1a", 0.644, 0.1241, 0.0131], ["O", "1a", 0.675, 0.9641, 0.3637], ["O", "1a", 0.7129, 0.336, 0.6593], ["O", "1a", 0.7647, 0.8946, 0.8492], ["O", "1a", 0.7731, 0.717, 0.2995], ["O", "1a", 0.8615, 0.4917, 0.9874], ["O", "1a", 0.8728, 0.934, 0.1619], ["O", "1a", 0.9472, 0.5214, 0.297], ["O", "1a", 0.9643, 0.7245, 0.8633]], "relaxed_in": "r²SCAN+U (U = 1.4 eV on Ti and 3 eV on W)", "starting_structure": "a calculated one from the Materials Project"}, "values": {"is_altermagnet": false, "largest_spin_moment_within_a_sphere_μB": 0.93}, "ground_state": {"method": "r²SCAN+U", "program": "dft", "energy_above_hull_meV_per_atom": 5, "magnetic_order": "antiferromagnetic"}, "notes_on_the_results": {"notes": ["In the calculated order, spins are parallel out to 5.00 Å, and opposed in all of the W1–W2 pairs at 5.14 Å and in all of the W2–W3 pairs at 5.54 Å. An element's sites are numbered as they come in the structure. The real crystal's pattern can be another.", "It isn't an altermagnet, since a translation takes one spin's atoms to the other's, which makes the two spins' bands the same at every k-point. None of the orders that were searched is one.", "The remaining notes are on the crystal's structure and ground state.", "The crystal's relaxation began in space group R3 with 34 atoms in the primitive cell, and didn't keep that symmetry."]}}